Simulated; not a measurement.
{"formula": "LaSiO3F", "space_group": "P-62c", "property": "effective masses", "method": {"name": "r²SCAN without spin–orbit coupling or phonons, as the bare bands' conductivity masses, averaged over each edge's carriers at 300 K", "program": "The DFT code and BoltzTraP2 26.3.1"}, "notes": ["A carrier's mass is the harmonic mean over directions.", "The distance to the next band is the least at one k-point, among the states within 0.1 eV of the edge.", "Values are capped at 50 mₑ. A heavier mass is only rough, and the interpolation's noise can make it far too light.", "The remaining notes are on the crystal's structure and ground state.", "The gap in r²SCAN is typically 20 to 30% too narrow, by our tests."], "caution": "Some of these results are doubtful; see the notes after them.", "structure": {"cell": {"a": 7.082, "c": 10.892}, "sites": [["La", "6g", 0.3558, 0, 0], ["Si", "6h", 0.0468, 0.7751, 0.25], ["O", "6h", 0.2351, 0.0414, 0.25], ["O", "12i", 0.0772, 0.6815, 0.1232], ["F", "2a", 0, 0, 0], ["F", "4f", "1/3", "2/3", 0.5749]], "relaxed_in": "r²SCAN", "starting_structure": "a measured one from the Crystallography Open Database"}, "values": {"electron_mass_mₑ": "over 50", "electron_masses_by_direction_mₑ": {"in the ab plane": "over 50", "along c": "over 50"}, "electron_density_of_states_mass_mₑ": "over 50", "conduction_bottom_at": "Γ", "distance_to_the_next_conduction_band_eV": 0.0, "hole_mass_mₑ": 2.6, "hole_masses_by_direction_mₑ": {"in the ab plane": 12, "along c": 1.0}, "hole_density_of_states_mass_mₑ": 5.1, "effective_density_of_valence_states_at_300_K_per_cm3": 2.9e+20, "valence_top_at": "K", "distance_to_the_next_valence_band_eV": 0.0}, "ground_state": {"method": "r²SCAN", "program": "dft", "energy_above_hull_meV_per_atom": 0, "magnetic_order": "none"}, "notes_on_the_results": {"notes": ["The conduction band comes within 0.02 eV of its bottom at K too.", "Electrons, whose edge lies at Γ: 260 mₑ in the ab plane and 74 along c, with a harmonic mean of 140. Their band comes within 0.02 eV of that edge at K, where the gap counts as direct. Their density-of-states mass, with all bands and valleys, is 60 mₑ. Two bands meet at the edge.", "HSE06 puts a band edge in another valley, so the masses may differ from these.", "A check of the slopes at some points suggests that the interpolation makes the electrons about 8% too light."], "on_the_method": {"known_error": "We have no test on bands as narrow as its electrons', whose masses depend strongly on the functional, and whose real carriers often hop as small polarons, while in our tests the holes' masses of nine semiconductors were 13% off HSE06's."}}, "run_times": {"this_property": ["r²SCAN single point with band energies, 5 runs (36 atoms, 48 k-points): from 15 s (bands at 21 k-points) to 2.4 min (bands at 320 k-points) on 16 vCPUs (AMD EPYC), summing to 7.5 min.", "BoltzTraP2, band interpolation and Boltzmann transport (36 atoms, 45 bands, 271 irreducible k-points): 8 s on 4 vCPUs (Intel Xeon).", "Together these used 2.0 vCPU-hours."]}}